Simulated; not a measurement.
{"formula": "Ag2CdSiTe3Se", "space_group": "Cm", "property": "Bader charges", "method": {"name": "r²SCAN+rVV10, with Bader's analysis of the density", "program": "our DFT code", "known_error": "In our tests on over 100 crystals, our DFT code's and VASP's mean charges of an element differed by 0.01 e in the median, and by about 0.3 e at most, in perchlorates, where our DFT code's match a calculation with all the electrons."}, "notes": ["A Bader charge is not an oxidation state: in a salt it's usually smaller, and in an alloy it also counts how the atoms share the space.", "Our own script averages the atoms' charges, and gives any maximum of the density on a bond between two like atoms of a non-metal or metalloid to those atoms.", "The values leave out spin–orbit coupling.", "The remaining notes are on the crystal's structure and ground state.", "r²SCAN+rVV10 puts Cu's and Ag's filled d levels too high, so such a compound's gap is typically 0.6 to 1.1 eV too narrow, and can close.", "With spin–orbit coupling a gap in r²SCAN+rVV10 is usually too narrow, so it needn't be nearer the real one than the gap without."], "values": {"mean_charges_e": {"Ag": 0.19, "Cd": 0.67, "Si": 1.22, "Te": -0.45, "Se": -0.9}, "mean_basin_volumes_Å3": {"Ag": 24.4, "Cd": 24.3, "Si": 14.7, "Te": 38.6, "Se": 31.9}}, "structure": {"cell": {"a": 8.65, "b": 8.767, "c": 7.51, "beta": 124.25}, "sites": [["Ag", "4b", 0, 0.234, 0], ["Cd", "2a", 0.5072, 0, 0.4808], ["Si", "2a", 0.016, 0, 0.4787], ["Te", "2a", 0.661, 0, 0.2292], ["Te", "4b", 0.1205, 0.2275, 0.727], ["Se", "2a", 0.1252, 0, 0.2618]], "relaxed_in": "r²SCAN+rVV10", "starting_structure": "a calculated one from the Open Quantum Materials Database"}, "ground_state": {"method": "r²SCAN+rVV10", "program": "our DFT code", "energy_above_hull_meV_per_atom": 41, "magnetic_order": "none"}, "run_times": {"this_property": ["Our DFT code, r²SCAN+rVV10 single point with Bader charges (8 atoms, 180 k-points): 43 s on 4 vCPUs (Intel Xeon)."]}}